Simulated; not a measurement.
{"title": "First ligand exchange, on hydroxylated monoclinic HfO₂(-111), with 2.3 terminal OH and 2.3 bridging OH per nm²: Mo(NtBu)₂(NMe₂)₂ binds at O–H and loses NMe₂ as HNMe₂", "sort": "first ligand exchange", "process": "Steps of this sort occur in a precursor's half-cycle of atomic layer deposition. These molecules and this surface are one of many combinations that were calculated for comparison, and need not be a working process.", "equation": "O–H* + Mo(NtBu)₂(NMe₂)₂ → O–Mo(NtBu)₂(NMe₂)* + HNMe₂", "notation": "A star marks what is bound to the surface. NtBu is tert-butylimido and NMe₂ is dimethylamido.", "surface": "hydroxylated monoclinic HfO₂(-111), with 2.3 terminal OH and 2.3 bridging OH per nm²", "molecules": ["Mo(NtBu)₂(NMe₂)₂, bis(tert-butylimido)bis(dimethylamido)molybdenum", "HNMe₂, dimethylamine"], "series": [{"series": "on several surfaces: Mo(NtBu)₂(NMe₂)₂ binds at X–H and loses NMe₂ as HNMe₂", "what_changes": "the surface", "here": "hydroxylated monoclinic HfO₂(-111), with 2.3 terminal OH and 2.3 bridging OH per nm²"}, {"series": "on hydroxylated monoclinic HfO₂(-111), with 2.3 terminal OH and 2.3 bridging OH per nm²: M(NtBu)₂(NMe₂)₂ binds at O–H and loses NMe₂ as HNMe₂", "what_changes": "the central atom M", "here": "Mo"}], "method": {"slab": "The slab was cut from the bulk crystal, with 3 trilayers, of which the lowest is held. Water was split on it, at places that were sought with the learned potential PET-MAD and ranked in r²SCAN+rVV10. Its back has the same ending, which is held too. The cell has r²SCAN+rVV10's own lattice constants. A terminal OH can lean over to bridge two Hf at almost no change of energy, so an adsorbate can move it. On the like face of ZrO₂ every OH is bridging. For this record DFT relaxed all but the 45 held atoms of the slab's 126 (Hf₃₆H₁₂O₇₈), in a periodic cell of 11.87 by 12.09 Å at 114° (1.31 nm²) that is 30 Å high.", "dft": "Plane-wave PAW DFT in our DFT code, with a cutoff of 540 eV (around which the plane waves fade out), the Γ point alone, Gaussian smearing of 0.01 eV and a dipole correction. Each gas is one molecule in a box, at the same cutoff. Structures were converged on r²SCAN+rVV10's own forces, to 0.03 eV/Å unless a doubt says otherwise, by our optimiser, in which a learned potential only chooses the next point. Each energy is then a single point with a search for lower electronic states, magnetic ones included. The values in HSE06-D3(BJ), rev-vdW-DF2, RPBE and ωB97M-V are such single points on r²SCAN+rVV10's structures, and not those methods' own minima or saddles. RPBE has no dispersion term, so can put a state that dispersion binds, as it does a large adsorbed molecule, far too high.", "search": "Paths were searched with the potential PET-MAD (PET-MAD-S 1.6, learned from r²SCAN without spin), with D3(BJ) added. From 26 choices of reacting atoms it relaxed 281 poses with the bonds half made, tried to climb from 34 of them to saddles, and drove the bonds from 20 other starts, and found 35 paths, repeats included. The choices were of these sorts: at an OH bonded to one Hf, with that group's own hydrogen; at an OH bonded to two Hf, with that group's own hydrogen; at an OH bonded to two Hf, with the proton of a neighbour, an OH bonded to one Hf; at an OH bonded to one Hf, with the proton of a neighbour, an OH bonded to two Hf; at an O atom bonded to three Hf, with the proton of a neighbour, an OH bonded to two Hf; at an O atom bonded to three Hf, with the proton of a neighbour, an OH bonded to one Hf; at an OH bonded to one Hf, with that group's own hydrogen, from a start that also touches an O atom bonded to three Hf; at an OH bonded to two Hf, with that group's own hydrogen, from a start that also touches an OH bonded to one Hf; and 2 more. A second learned potential made 189 further searches for saddles and relaxed 200 poses of the adsorbed gas. The path that is given began as the second potential's proposal. 5 of the lowest paths were then tried in DFT. The record gives one that runs downhill from the gas if there is one, and otherwise the lowest, preferring those without side reactions. A lower path, or another reaction altogether, may exist. Any barrier between the gas and the path's start wasn't searched for in DFT.", "zero_point_terms": "They are harmonic, from the vibrations of 20 atoms at and around the reacting bonds, with all the others held. Each is for r²SCAN+rVV10's own states, and needn't suit a method whose value is between others. None is given for a value whose free molecule isn't wholly among those atoms.", "warnings": "The optimiser's points go through the program's interface for dynamics, which can warn of a trajectory's energy whenever the search jumps to an unrelated structure. A real change of electronic state at a given structure shows against its single point, and is then listed as a doubt."}, "known_errors": ["This sort of step missed our check against measurements. Against 4 measured apparent activation energies, of silanes with silica's OH and of water with Al–CH₃, with zero-point terms added, r²SCAN+rVV10 was off by 0.27 eV on average (31% of their mean size), and too low in 2. On the same structures the error was 0.26 eV (30%) in HSE06-D3(BJ), 0.28 eV (33%) in rev-vdW-DF2, 0.48 eV (56%) in RPBE. Of 5 differences over 0.3 eV between those cases, r²SCAN+rVV10 had the right sign in 3, and was off by 0.45 eV (55%) on average. One reference was measured in supercritical CO₂, and one is our slope through two measured rates. No barrier of a metal precursor, or on a nitride, was checked. As a rough test of energies, one molecule's ligand exchanges in r²SCAN+rVV10 released this share of a whole cycle's measured heat, which includes the film's condensation: 72% for Al₂O₃.", "In 97 random steps of this kind, searched with one potential, a second search with twice the tries found a path more than 0.1 eV lower, or one with no barrier, in 16, where barriers averaged 0.9 eV. Three slower ones hadn't ended, and neither search can find a mechanism that wasn't among its routes.", "On our structures, mostly of non-metals, VASP's single points repeated 133 of r²SCAN+rVV10's barriers to 0.008 eV on average (1% of their mean size), and 159 reaction energies to 0.012 eV (1%). A finer k-mesh moved such values by under 0.01 eV on average (under 1%), and by 0.17 eV at most.", "Energies are electronic ones, extrapolated to no smearing, with no zero-point, thermal or entropy terms and no spin–orbit coupling. They hold for this slab and coverage, and the slab's size wasn't varied for this case."], "doubts": ["Some of these results are doubtful; see the notes after them."], "reacting_bonds": {"site_and_mechanism": "at an OH bonded to one Hf, with the proton of a neighbour, an OH bonded to two Hf", "bonds_to_form": ["H118–N157", "Mo127–O121"], "bonds_to_break": ["O115–H118"], "bonds_free_to_break_or_stay": ["Mo127–N157"]}, "outcome": "No barrier was found along this path. DFT followed it downhill to the reacted state. It starts 2.05 eV below the reactants apart, with the gas's nearest atom 1.5 Å from one of the surface's. That took a rough scan of the bonds' lengths out of a shallow minimum, which rose by no more than 0.01 eV. The gas can also stay whole, as the adsorbed complex, and the barrier from that is unknown. The path's largest rise is from the path's end to the products apart.", "values": [{"quantity": "barrier from the path's start to its end", "definition": "No saddle was found, in r²SCAN+rVV10. The other methods didn't test that.", "eV": {"r²SCAN+rVV10": 0.0}}, {"quantity": "largest rise", "definition": "Each method's own largest rise from one state to a later one, between the reactants and the products, among the states that it calculated, but for the adsorbed complex. In r²SCAN+rVV10 it's from the path's end to the products apart.", "eV": {"r²SCAN+rVV10": 0.92, "HSE06-D3(BJ)": 0.85, "rev-vdW-DF2": 0.77, "RPBE": 1.86, "ωB97M-V": 1.05}, "agreement": "The slab's 4 methods with dispersion span 0.28 eV, or 30% of r²SCAN+rVV10's value.", "zero_point_term_to_add_eV": {"r²SCAN+rVV10": -0.09}}, {"quantity": "adsorption energy", "definition": "The energy of the adsorbed complex less that of the reactants apart. It's negative where the gas binds, before it reacts. Only places near the reacting sites were searched.", "eV": {"r²SCAN+rVV10": -2.16, "HSE06-D3(BJ)": -2.23, "rev-vdW-DF2": -1.5, "RPBE": 1.84, "ωB97M-V": -2.45}, "agreement": "The slab's 4 methods with dispersion agree on the sign, and span 0.95 eV, or 44% of r²SCAN+rVV10's value. RPBE, without dispersion, has the opposite sign to r²SCAN+rVV10."}, {"quantity": "reaction energy", "definition": "The energy of the products apart less that of the reactants apart. It's negative where the step releases energy. The surface after was relaxed from this path's end, and may not be in its lowest form.", "eV": {"r²SCAN+rVV10": -1.45, "HSE06-D3(BJ)": -1.38, "rev-vdW-DF2": -0.96, "RPBE": 1.27, "ωB97M-V": -1.56}, "agreement": "The slab's 4 methods with dispersion agree on the sign, and span 0.60 eV, or 41% of r²SCAN+rVV10's value. RPBE, without dispersion, has the opposite sign to r²SCAN+rVV10."}, {"quantity": "reaction energy to the lowest product found", "definition": "The same equation's energy, to the lowest product of a separate search over sites and conformers, which a learned potential proposed and DFT relaxed. No path to that product was calculated. This case's series take this value. Its route or site, before it relaxed: at an OH bonded to one Hf, with that group's own hydrogen. In it O121 is bonded to Mo127 and Hf97; Mo127 is bonded to N132, O121, N146, N157 and O109.", "eV": {"r²SCAN+rVV10": -2.74, "HSE06-D3(BJ)": -2.8, "rev-vdW-DF2": -2.2, "RPBE": 0.06, "ωB97M-V": -2.83}, "agreement": "The slab's 4 methods with dispersion agree on the sign, and span 0.63 eV, or 23% of r²SCAN+rVV10's value. RPBE, without dispersion, has the opposite sign to r²SCAN+rVV10."}, {"quantity": "reaction energy before anything leaves", "definition": "The energy of the path's end less that of the reactants apart.", "eV": {"r²SCAN+rVV10": -2.37, "HSE06-D3(BJ)": -2.24, "rev-vdW-DF2": -1.73, "RPBE": 1.86, "ωB97M-V": -2.62}, "agreement": "The slab's 4 methods with dispersion agree on the sign, and span 0.89 eV, or 38% of r²SCAN+rVV10's value. RPBE, without dispersion, has the opposite sign to r²SCAN+rVV10."}, {"quantity": "desorption energy of what leaves", "definition": "The energy of the products apart less that of the path's end. It includes the surface's relaxation afterwards, and no barrier to it was searched for.", "eV": {"r²SCAN+rVV10": 0.92, "HSE06-D3(BJ)": 0.85, "rev-vdW-DF2": 0.77, "RPBE": -0.59, "ωB97M-V": 1.05}, "agreement": "The slab's 4 methods with dispersion agree on the sign, and span 0.28 eV, or 30% of r²SCAN+rVV10's value. RPBE, without dispersion, has the opposite sign to r²SCAN+rVV10.", "zero_point_term_to_add_eV": {"r²SCAN+rVV10": -0.09}}], "notes": ["DFT's first path had no barrier, and ended on the surface, before anything left, at -2.37 eV from the reactants apart in r²SCAN+rVV10. It then tried the proposed paths whose products the potential put lower. That gave a path whose saddles and end reach -2.14 eV, and whose last energy, with any further reactions, is -1.60 eV. It was less sound or not clearly better, so this record gives the first. The first's last energy is -1.45 eV.", "HSE06-D3(BJ)'s values are less sure, since the program warned of the adsorbed complex (dispersion reference change)."], "states": {"about": "All of these are r²SCAN+rVV10's, unless a key names another method. An atom's number is its place in the cell, and a bonded neighbour is any atom within about 1.3 times the sum of the covalent radii, which at a saddle can be a mere contact. Energies count from the surface before the step, with any arriving gas far away. Stiff vibrations are the harmonic ones above 1300 cm⁻¹, of the atoms around the reacting bonds alone. A slab's gap and edges are those of the whole thin slab at its k-points, surface states and underside included, so they aren't the material's own. Where a molecule has no bound empty level, its LUMO is a state of its box. The dipole is the whole cell's, and is positive where its positive end is on top.", "in_order": [{"state": "the surface before the step", "is": "a minimum", "lengths_Å": {"O115–H118": 0.99}, "stiff_vibrations_per_cm": [3172, 3842], "bonded_neighbours_Å": {"O115": "H118 0.99, Hf108 2.12, Hf92 2.17", "H118": "O115 0.99", "O121": "H124 0.96, Hf97 2.03"}, "bader_charges_e": {"O115": -1.32, "H118": 0.63, "O121": -1.25}, "gap_eV": {"r²SCAN+rVV10": 4.86, "HSE06-D3(BJ)": 5.98}, "band_edges_from_the_vacuum_eV": {"r²SCAN+rVV10": {"highest_filled": -7.01, "lowest_empty": -2.15}, "HSE06-D3(BJ)": {"highest_filled": -7.74, "lowest_empty": -1.76}}, "dipole_e_Å": 0.01}, {"state": "the arriving gas", "is": "a molecule of MoC₁₂H₃₀N₄", "lengths_Å": {"Mo127–N157": 1.97}, "bonded_neighbours_Å": {"Mo127": "N132 1.76, N146 1.76, N157 1.97, N166 1.97", "N157": "C158 1.45, C156 1.45, Mo127 1.97"}, "bader_charges_e": {"Mo127": 2.28, "N157": -1.19}, "homo_lumo_gap_eV": {"r²SCAN+rVV10": 3.37, "HSE06-D3(BJ)": 4.25}}, {"state": "the adsorbed complex", "is": "a minimum off the path, the lowest that was found with the gas whole, which may lie at another site", "energy_eV": -2.16, "lengths_Å": {"Mo127–N157": 2.18, "N157–Hf108": 2.3, "N166–Hf102": 2.4}, "bonded_neighbours_Å": {"Hf102": "O114 2.11, O96 2.11, O81 2.12, O104 2.12, O90 2.25, O110 2.27, N166 2.40", "Hf108": "O95 2.03, O82 2.12, O87 2.13, O113 2.17, O115 2.18, O110 2.27, N157 2.30", "Mo127": "N132 1.73, N146 1.76, N166 2.16, N157 2.18, O110 2.22", "N157": "C158 1.47, C156 1.48, Mo127 2.18, Hf108 2.30", "N166": "C165 1.47, C167 1.48, Mo127 2.16, Hf102 2.40"}, "bader_charges_e": {"Hf102": 2.72, "Hf108": 2.71, "Mo127": 2.31, "N157": -1.21, "N166": -1.22, "sum over the atoms from the gas": 0.09}, "gap_eV": {"r²SCAN+rVV10": 3.29, "HSE06-D3(BJ)": 4.32}, "dipole_e_Å": 0.74, "other_bonds_since_the_reactants": "Hf102–N166, Hf108–N157 and O110–Mo127 formed"}, {"state": "the path's start", "is": "a minimum", "energy_eV": -2.05, "lengths_Å": {"H118–N157": 1.48, "Mo127–O121": 2.17, "O115–H118": 1.06, "Mo127–N157": 2.17}, "other_bonds_since_the_reactants": "O95–Mo127, Hf101–N166, Hf106–O122 and Hf108–N132 formed"}, {"state": "the path's end", "is": "a minimum", "energy_eV": -2.37, "lengths_Å": {"H118–N157": 1.03, "Mo127–O121": 2.17, "O115–H118": 1.82, "Mo127–N157": 2.36}, "bonded_neighbours_Å": {"O115": "Hf92 1.96, Hf108 2.02", "H118": "N157 1.03", "O121": "H124 0.96, Hf97 2.17, Mo127 2.17", "Mo127": "N146 1.74, N132 1.81, N166 2.13, N157 2.36, O121 2.17, O95 2.26", "N157": "H118 1.03, C156 1.47, C158 1.47, Mo127 2.36"}, "bader_charges_e": {"O115": -1.28, "H118": 0.45, "O121": -1.25, "Mo127": 2.38, "N157": -1.11}, "gap_eV": {"r²SCAN+rVV10": 3.06, "HSE06-D3(BJ)": 4.06}, "dipole_e_Å": 1.13, "other_bonds_since_the_reactants": "O95–Mo127, Hf101–N166, Hf106–O122 and Hf108–N132 formed"}, {"state": "the surface after the step", "is": "a minimum", "lengths_Å": {"Mo127–O121": 2.07}, "stiff_vibrations_per_cm": [3840], "bonded_neighbours_Å": {"O115": "Hf92 1.94, Hf108 2.02", "O121": "H124 0.96, Mo127 2.07, Hf97 2.14", "Mo127": "N146 1.74, N132 1.79, N166 2.04, O121 2.07, O95 2.15"}, "bader_charges_e": {"O115": -1.26, "O121": -1.24, "Mo127": 2.35}, "gap_eV": {"r²SCAN+rVV10": 3.4, "HSE06-D3(BJ)": 4.37}, "band_edges_from_the_vacuum_eV": {"r²SCAN+rVV10": {"highest_filled": -5.45, "lowest_empty": -2.04}, "HSE06-D3(BJ)": {"highest_filled": -6.06, "lowest_empty": -1.69}}, "dipole_e_Å": 0.94, "other_bonds_since_the_reactants": "O95–Mo127, Hf101–N166, Hf106–O122 and Hf108–N132 formed"}, {"state": "the leaving gas", "is": "a molecule of C₂H₇N", "lengths_Å": {"H118–N157": 1.01}, "bonded_neighbours_Å": {"H118": "N157 1.01", "N157": "H118 1.01, C156 1.45, C158 1.45"}, "bader_charges_e": {"H118": 0.34, "N157": -1.03}, "homo_lumo_gap_eV": {"r²SCAN+rVV10": 5.15, "HSE06-D3(BJ)": 5.61}}]}, "structures": {"about": "Positions in Å of the reacting groups and the atoms that hold them, with the vacuum along +z. The slab is periodic in its plane, so two bonded atoms may be printed a cell apart. The minima and saddles are r²SCAN+rVV10's.", "the path's start": "Hf92 7.77 5.42 14.42; O95 6.44 8.72 15.42; Hf97 8.33 9.37 14.77; Hf101 5.18 10.58 14.97; Hf108 5.04 7.10 15.24; O115 6.73 6.08 16.04; H118 7.37 6.58 16.74; O121 8.20 9.79 16.89; H124 9.00 9.80 17.42; Mo127 6.51 8.81 17.83; C128 4.21 7.62 20.11; C129 4.06 7.10 18.68; C130 2.67 7.50 18.19; C131 4.18 5.57 18.72; N132 5.08 7.66 17.76; H133 4.09 8.70 20.15; H134 5.19 7.37 20.52; H135 3.45 7.16 20.74; H136 2.52 7.29 17.13; H137 1.91 6.93 18.73; H138 2.48 8.56 18.34; H139 4.98 5.25 19.39; H140 4.37 5.16 17.73; H141 3.25 5.15 19.12; C142 8.38 10.72 20.50; C143 7.19 9.78 20.75; C144 7.66 8.60 21.62; C145 6.06 10.51 21.48; N146 6.73 9.28 19.47; H147 8.09 11.57 19.88; H148 8.75 11.10 21.46; H149 9.19 10.18 20.01; H150 6.85 7.89 21.80; H151 8.49 8.08 21.14; H152 8.01 8.98 22.58; H153 5.70 11.36 20.89; H154 6.44 10.89 22.43; H155 5.23 9.84 21.68; C156 9.39 7.45 18.12; N157 7.97 7.21 17.93; C158 7.60 6.12 18.84; H159 9.94 6.51 18.06; H160 9.80 8.11 17.35; H161 9.61 7.89 19.10; H162 8.33 5.30 18.76; H163 6.63 5.73 18.57; H164 7.57 6.44 19.89; C165 4.09 10.72 17.87; N166 5.44 10.65 17.30; C167 6.15 11.82 17.83; H168 3.48 9.91 17.49; H169 3.63 11.69 17.60; H170 4.12 10.67 18.96; H171 7.16 11.87 17.46; H172 6.16 11.78 18.92; H173 5.62 12.73 17.54", "the path's end": "Hf92 7.73 5.46 14.48; O95 6.47 8.76 15.49; Hf97 8.36 9.39 14.76; Hf101 5.17 10.59 14.96; Hf108 5.08 7.06 15.24; O115 6.68 6.09 16.01; H118 8.07 6.78 16.98; O121 8.25 9.83 16.88; H124 9.05 9.92 17.41; Mo127 6.52 8.86 17.75; C128 4.34 7.59 20.16; C129 4.16 7.10 18.73; C130 2.73 7.47 18.28; C131 4.31 5.57 18.72; N132 5.12 7.71 17.80; H133 4.19 8.67 20.22; H134 5.34 7.36 20.53; H135 3.61 7.10 20.81; H136 2.57 7.28 17.22; H137 2.01 6.88 18.83; H138 2.53 8.53 18.47; H139 5.15 5.25 19.34; H140 4.46 5.19 17.71; H141 3.41 5.11 19.15; C142 8.54 10.75 20.38; C143 7.37 9.79 20.65; C144 7.86 8.62 21.52; C145 6.25 10.52 21.42; N146 6.87 9.29 19.39; H147 8.22 11.58 19.75; H148 8.92 11.15 21.32; H149 9.35 10.22 19.88; H150 7.05 7.92 21.73; H151 8.67 8.08 21.03; H152 8.24 9.01 22.46; H153 5.87 11.36 20.85; H154 6.65 10.88 22.36; H155 5.43 9.84 21.63; C156 9.56 7.51 18.20; N157 8.16 7.17 17.92; C158 7.74 6.07 18.80; H159 10.17 6.61 18.23; H160 9.96 8.18 17.44; H161 9.64 8.00 19.18; H162 8.52 5.30 18.84; H163 6.84 5.64 18.37; H164 7.55 6.43 19.81; C165 4.07 10.70 17.89; N166 5.42 10.64 17.32; C167 6.12 11.82 17.84; H168 3.47 9.89 17.50; H169 3.61 11.67 17.62; H170 4.09 10.65 18.98; H171 7.13 11.88 17.45; H172 6.15 11.79 18.93; H173 5.59 12.72 17.54"}, "notes_on_the_results": {"doubts": ["This path's product lies 1.3 eV above the lowest that was found in r²SCAN+rVV10, so the rise to it is this path's alone, and the step's may be far lower."]}, "run_times": ["search for the step's paths with the learned potential PET-MAD and D3(BJ) (173 atoms): 6,189 s on 16 vCPUs (Intel Xeon).", "first guesses at the step's saddles with the learned potential PET-MAD and D3(BJ) (173 atoms): 1,173 s on 16 vCPUs (AMD EPYC).", "searches for saddles and their ends with a learned potential, and not DFT, 3 runs (173 atoms): 40 to 286 s each on one shared H100.", "turning groups about their bonds, with no energies: 4 s on 4 vCPUs (Intel Xeon).", "relaxations with a learned potential, and not DFT, 2 runs (163 to 173 atoms): 46 to 68 s each on one shared H100.", "checks of the proposed structures with the learned potential PET-MAD and D3(BJ), 2 runs (173 atoms): 70 to 1,219 s each on 8 vCPUs (AMD EPYC, Intel Xeon).", "r²SCAN+rVV10 relaxation in our DFT code, with the learned potential PET-MAD choosing the steps, 12 runs (126 to 173 atoms): 46 to 723 s each on 16 vCPUs (AMD EPYC, Intel Xeon).", "r²SCAN+rVV10 single point in our DFT code, with a search for lower electronic states, 16 runs (126 to 173 atoms): 105 to 919 s each on 16 vCPUs (AMD EPYC, Intel Xeon).", "r²SCAN+rVV10 relaxation of a molecule in our DFT code, with the learned potential PET-MAD choosing the steps (47 atoms): 85 s on 16 vCPUs (Intel Xeon).", "r²SCAN+rVV10 single point of a molecule in our DFT code, with a search for lower electronic states (47 atoms): 122 s on 16 vCPUs (Intel Xeon).", "r²SCAN+rVV10 search for saddles and their ends in our DFT code, with the learned potential PET-MAD choosing the steps, 2 runs (173 atoms): 1,764 to 1,932 s each on 16 vCPUs (AMD EPYC).", "search for the lowest product with the learned potential PET-MAD and D3(BJ) (173 atoms): 848 s on 16 vCPUs (AMD EPYC).", "r²SCAN+rVV10 relaxation of a molecule in our DFT code, with the learned potential PET-MAD choosing the steps, 4 runs (10 atoms): 22 to 25 s each on 8 vCPUs (AMD EPYC).", "r²SCAN+rVV10 single point of a molecule in our DFT code, with a search for lower electronic states, 4 runs (10 atoms): 20 to 50 s each on 8 vCPUs (AMD EPYC, Intel Xeon).", "rev-vdW-DF2 single point in our DFT code, with a search for lower electronic states, 2 runs (126 to 163 atoms): 72 to 90 s each on 16 vCPUs (AMD EPYC).", "RPBE single point in our DFT code, with a search for lower electronic states, 2 runs (126 to 163 atoms): 60 to 63 s each on 16 vCPUs (AMD EPYC).", "HSE06-D3(BJ) single point in our DFT code, with a search for lower electronic states, 2 runs (126 to 163 atoms): 18 to 23 s each on one H200.", "ωB97M-V single point in our DFT code, with a search for lower electronic states, 2 runs (126 to 163 atoms): 56 to 76 s each on one H200.", "rev-vdW-DF2 single point of a molecule in our DFT code, with a search for lower electronic states (47 atoms): 48 s on 16 vCPUs (AMD EPYC).", "RPBE single point of a molecule in our DFT code, with a search for lower electronic states (47 atoms): 28 s on 16 vCPUs (AMD EPYC).", "HSE06-D3(BJ) single point of a molecule in our DFT code, with a search for lower electronic states (47 atoms): 12 s on one H200.", "ωB97M-V single point of a molecule in our DFT code, with a search for lower electronic states (47 atoms): 21 s on one H200.", "rev-vdW-DF2 single point of a molecule in our DFT code, with a search for lower electronic states, 2 runs (10 atoms): 12 to 27 s each on 8 vCPUs (AMD EPYC).", "RPBE single point of a molecule in our DFT code, with a search for lower electronic states, 2 runs (10 atoms): 9 to 12 s each on 8 vCPUs (AMD EPYC).", "HSE06-D3(BJ) single point of a molecule in our DFT code, with a search for lower electronic states, 2 runs (10 atoms): 18 to 25 s each on 8 vCPUs (AMD EPYC).", "ωB97M-V single point of a molecule in our DFT code, with a search for lower electronic states, 2 runs (10 atoms): 59 to 101 s each on 8 vCPUs (AMD EPYC, Intel Xeon).", "rev-vdW-DF2 single points on 3 structures in our DFT code, with a search for lower electronic states, 2 runs (173 atoms): 258 to 328 s each on 16 vCPUs (AMD EPYC, Intel Xeon).", "RPBE single points on 3 structures in our DFT code, with a search for lower electronic states, 2 runs (173 atoms): 281 to 296 s each on 16 vCPUs (AMD EPYC).", "HSE06-D3(BJ) single points on 3 structures in our DFT code, with a search for lower electronic states (173 atoms): 71 s on one H200.", "ωB97M-V single points on 3 structures in our DFT code, with a search for lower electronic states (173 atoms): 209 s on one H200.", "r²SCAN+rVV10 force constants by finite differences in our DFT code, 9 runs (47 to 173 atoms): 442 to 2,450 s each on 16 vCPUs (AMD EPYC, Intel Xeon).", "r²SCAN+rVV10 force constants by finite differences in our DFT code, 2 runs (10 atoms): 160 to 280 s each on 8 vCPUs (AMD EPYC, Intel Xeon).", "HSE06-D3(BJ) single points on 3 structures in our DFT code, with a search for lower electronic states (173 atoms): 3,884 s on 16 vCPUs (Intel Xeon).", "a run of our DFT code that needed more memory (163 atoms): 1,960 s on 16 vCPUs (AMD EPYC).", "ωB97M-V single points on 3 structures in our DFT code, with a search for lower electronic states (173 atoms): 9,696 s on 32 vCPUs (Intel Xeon)."]}